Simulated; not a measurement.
{"formula": "TiSnSe4", "space_group": "P2/m", "property": "one free layer's structure and bands, and the energy to peel it off the crystal", "method": {"name": "r²SCAN+rVV10", "program": "dft", "known_error": "In our tests its exfoliation energies lay within the wide scatter of measurements for three crystals and 35% under the one measurement for a fourth, and of gapless layers only graphene has been compared, whose work function it put 0.3 eV too low."}, "notes": ["The layer's values leave out spin–orbit coupling.", "The shortest contact between the crystal's layers is Se–Se.", "The layer was relaxed with about 14 Å of vacuum between its images, keeping its symmetry, and wasn't tested for distortions or unstable vibrations. Its cell is converged to about 0.3% by its stress, with any steps made between relaxations in fixed cells.", "The space group and the ground state are the bulk crystal's, as are the sizes of the errors in the later notes, though their warnings about the method hold for the layer too."], "caution": "Some of these results are doubtful; see the notes after them.", "values": {"exfoliation_energy_meV_per_Å2": 17.4, "exfoliation_energy_meV_per_atom": 70, "exfoliation_energy_from_a_better_stacking_meV_per_Å2": 18.4, "layer_band_gap_eV": 0.0, "layer_states_at_fermi_level_per_eV_per_atom": 0.21, "layer_band_overlap_eV": 0.49, "layer_work_function_eV": 6.0, "layer_magnetic_order": "none", "layer_thickness_between_outermost_nuclei_Å": 3.11, "layer_strain_when_freed_percent": {"least": -0.9, "greatest": -0.3}, "layer_spacing_in_the_crystal_Å": 6.13, "shortest_contact_between_layers_Å": 3.63}, "structure": {"free_layer": {"layer_group_in_its_standard_setting": "p2/m11", "cell": {"a": 3.645, "b": 6.541, "gamma": 90.0}, "columns": ["element", "x", "y", "height_Å"], "atoms": [["Ti", 0.0, 0.0, 0.0], ["Sn", 0.5, 0.5, 0.0], ["Se", 0.0, 0.317, -1.556], ["Se", 0.5, 0.8465, -1.523], ["Se", 0.5, 0.1535, 1.523], ["Se", 0.0, 0.683, 1.556]], "relaxed_in": "r²SCAN+rVV10"}, "bulk_crystal": {"cell": {"a": 6.558, "b": 3.678, "c": 6.522, "beta": 109.86}, "sites": [["Ti", "1a", 0, 0, 0], ["Sn", "1e", 0.5, 0.5, 0], ["Se", "2m", 0.2338, 0, 0.7486], ["Se", "2n", 0.2348, 0.5, 0.2457]], "relaxed_in": "r²SCAN+rVV10", "starting_structure": "a calculated one from the Alexandria database"}}, "ground_state": {"method": "r²SCAN+rVV10", "program": "dft", "energy_above_hull_meV_per_atom": 69, "magnetic_order": "none"}, "notes_on_the_results": {"notes": ["By an estimate from runs of rigid layers, the crystal would gain 1.1 meV/Å² by sliding its layers to another stacking.", "The layer's bands overlap only slightly, and the method makes gaps too narrow, so the real layer may have one."]}, "run_times": {"this_property": ["r²SCAN+rVV10 single point, 11 runs (6 atoms): from 14 s (135 k-points, spin-polarised, cell with vacuum) to 36 s (1,485 k-points) on 16 vCPUs (AMD EPYC), summing to 4.0 min.", "r²SCAN+rVV10 single point, 2 runs (6 atoms, 135 k-points, cell with vacuum): 21 to 25 s each on 4 vCPUs (AMD EPYC).", "r²SCAN+rVV10 relaxation in a fixed cell, 4 runs (6 atoms, 135 k-points, cell with vacuum): from 12 s to 16 s (both of those: 5 steps) on 16 vCPUs (AMD EPYC), summing to 54 s.", "r²SCAN+rVV10 single point with band energies, 2 runs (6 atoms, 135 k-points, cell with vacuum): 11 s (bands at 39 k-points) and 14 s (bands at 161 k-points) on 16 vCPUs (AMD EPYC).", "Together these used 88 vCPU-minutes."]}}